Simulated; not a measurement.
{"title": "Selective deposition: MoO₂Cl₂ [dichlorodioxomolybdenum] on a layer of the inhibitor AcOH [acetic acid] on amorphous SiO₂ with 4.1 OH per nm²", "layer": {"each_molecule_binds_by": "AcOH + OH* → C₂H₃O₂* + H₂O", "molecules_in_the_full_cell": 5, "molecules_per_nm2": 3.4, "note": "The layer is taken as given here, whether or not it would form and last at a process's temperature."}, "notation": "A star marks what is bound to the surface, and an inhibitor's group is written as its formula in square brackets.", "series": [{"series": "Selective deposition: MoO₂Cl₂ [dichlorodioxomolybdenum] on a layer of AcOH [acetic acid] on each surface", "what_changes": "the surface"}, {"series": "Selective deposition: each precursor on a layer of AcOH [acetic acid] on amorphous SiO₂ with 4.1 OH per nm²", "what_changes": "the precursor"}, {"series": "Selective deposition: MoO₂Cl₂ [dichlorodioxomolybdenum] on a layer of each inhibitor on amorphous SiO₂ with 4.1 OH per nm²", "what_changes": "the inhibitor"}], "method": {"slab": "The slab was cut from a glass that the learned potential PET-MAD-S 1.6 quenched from the melt, and that r²SCAN+rVV10 relaxed to zero stress. Its lower part is held, and the cut bonds there are capped with H or OH. That potential chose which silanols to condense, and annealed the top, and r²SCAN+rVV10 then chose among several forms. Learned potentials proposed the layer's packing. For this record DFT relaxed all but the 34 held atoms of the slab's 126 (Si₂₉C₁₀H₂₂O₆₅), in a periodic cell of 12.05 by 12.04 Å at 91° (1.45 nm²) that is 27.5 Å high. Those atoms and that height are the full layer's.", "dft": "Plane-wave PAW DFT, with a cutoff of 540 eV (around which the plane waves fade out), the Γ point alone, Gaussian smearing of 0.01 eV and a dipole correction. Each gas is one molecule in a box, at the same cutoff. Structures were converged on r²SCAN+rVV10's own forces, to 0.05 eV/Å, or at worst 0.1, unless a doubt says otherwise, by our optimiser, in which a learned potential only chooses the next point. Each energy is then a single point with a search for lower electronic states, magnetic ones included. The values in HSE06-D3(BJ), optB88-vdW, rev-vdW-DF2 and ωB97M-V are such single points on r²SCAN+rVV10's structures, and not those methods' own minima or saddles.", "search": "The structures were proposed by the potential PET-MAD (PET-MAD-S 1.6, learned from r²SCAN without spin), with D3(BJ) added. For binding, the whole precursor was dropped on the layer from up to 32 starts, and the lowest were briefly annealed with the layer. A reaction's own start counts as bound too, unless the potential's way in to it has a hump that would hinder it. A lower start behind such a hump is noted, or listed as a reaction if it binds by over 1.8 eV. Each search's energies count from the lowest, in DFT, of a few forms of the layer alone, among them any lower one that it had itself made. These reactions were searched, unless a note says otherwise: up to three sorts with the face itself, at the roomiest places that the layer leaves, and the likeliest of a few sorts of attack on the inhibitor. For each, the precursor was lowered into the layer from up to 32 starts, held with its bonds half made, and annealed. The lowest structures were climbed to saddles, or scanned along those bonds. Where the top was low, the precursor was also drawn back out by stages, to look for a higher point on its way in. DFT then converged the best path's top and its products, but didn't follow the path between them. A saddle has a negative curvature in DFT along the reacting bonds, and may have soft unstable motions besides. Where none was reached, the top is a structure that springs held, without the springs' energy, which can lie above or below the true saddle. Where the way in has a top too, the values are for the one whose free energy at 500 K is estimated to be higher, and each rate takes whichever is higher by its own method and temperature. A second learned potential also annealed some of the best structures, and its structure is used where DFT found that clearly lower. A lower pose or path, or another reaction altogether, may exist.", "states": "All of these are r²SCAN+rVV10's, unless a key names another method. An atom's number is its place in the cell, and a bonded neighbour is any atom within about 1.3 times the sum of the covalent radii, which at a saddle can be a mere contact. Energies count from the surface before the step, with any arriving gas far away. A slab's gap and edges are those of the whole thin slab at its k-points, surface states and underside included, so they aren't the material's own. The dipole is the whole cell's, and is positive where its positive end is on top. The room above a site is the mean distance to the inhibitors' nearest heavy atom from points 1.5, 3 and 4.5 Å above it, each counted up to 6 Å. Positions are those of the precursor and the atoms that hold it, with the vacuum along +z.", "rates": "Rates are by transition-state theory, from each named method's energies on r²SCAN+rVV10's structures, with a value for each temperature. The spread is the range of the methods' logarithms. rev-vdW-DF2 and optB88-vdW are close kin, so their agreement shows little. Gases are ideal, with their translation, rigid rotation, symmetry number and spin. Calculated vibrations are r²SCAN+rVV10's harmonic ones, of the whole molecule and of the surface's light atoms that it engages. A small imaginary one counts as real, and any under 50 cm⁻¹ is raised to that. Estimated vibrations come from a rule of ours, which turns a gas's rigid motions into soft vibrations and is fitted to calculated ones, so their prefactors are only typical ones. On 919 calculated states, most of them outside that fit, it misses the free energy's thermal part by 12% on average (about 13-fold in a rate at 280 °C), and by far more with bulky ligands, so it's shifted to match a like calculated state where there is one. Every site is taken to cover 0.2 nm², to match the calculated one, to ignore its neighbours and to trap each molecule that strikes it while it's empty. Desorption follows from that by detailed balance. “At once” marks a constant over kT/h, about 10¹³ s⁻¹, where this theory fails and no spread is given. A reaction's rate is how fast an unreacted site is converted for good, if that were its only reaction. A product can fall back until its by-product leaves, or until a further step uses it up, which is assumed to take a second. Only the time that a site spends unreacted is counted, so a rate can exceed that step's. The rate includes the wait for a molecule, so it can't exceed the collisions, and methods that all reach that limit may still differ on the barrier. Tunnelling, other conformers and a weakly bound molecule's free gliding are left out, so the spread isn't the whole error. These are single steps on an ideal face, and not rates of growth."}, "known_errors": ["This method's transition states missed our check against measurements: r²SCAN+rVV10 put 18 of 19, mostly of small molecules on silicon and metals, lower against the gas than experiments do, and was off by 0.38 eV on average (76% of their mean size, or 3.7 decades in a rate at 250 °C), and rev-vdW-DF2 by 0.30 eV (59%). A second check judged r²SCAN+rVV10's mean errors by pass marks that we fixed beforehand. Its measurements are mostly of small molecules, and its desorptions mostly of weakly bound ones, near 200 K. The 55 free-energy barriers to desorption from metals were 22% off, mostly too high, which passes, but is no better than guessing one value for all (rev-vdW-DF2 was 30% off, mostly too low, and misses). Without Au and Ag r²SCAN+rVV10's error is 32%, which would miss. The 31 on bare oxides and graphite were 18% off, which passes (rev-vdW-DF2 was 29% off, and misses). The 20 prefactors of desorption were 1.5 decades off, mostly too high, which only just passes, but is no better than guessing one value for all. The 16 free-energy barriers to a first reaction on metals were 26% off, mostly too low, which misses (rev-vdW-DF2 was 26% off, mostly too low, and misses). The 14 free-energy barriers to a layer's decomposition on metals were 51% off, mostly too high, which misses, and is no better than guessing one value for all (rev-vdW-DF2 was 50% off, and misses). The worst was four times too high, in a perfect layer that left its fragments no free site, and 3 more layers gave no value. The 10 chances that a precursor reacts at a collision were 4.2 decades off, too high in 8, which misses, and is no better than guessing one value for all (rev-vdW-DF2 was 4.0 decades off, too high in 8, and misses). About half of those references are our estimates from the dose that saturates a face, whereas the calculation is for its best site. The 12 chances that H₂ or CH₄ reacts at a collision with a metal were 1.6 decades off, too high in 12, which passes (rev-vdW-DF2 was 1.0 decades off, too high in 10, and passes). The 43 full layers' densities were 27% off, which misses. On metals the outcome was right for 42 of 43 molecules that react on heating, and 18 of 27 that leave whole, which misses. Another 5 of its slowest cases hadn't ended. No rate was checked for a precursor of Mo, Ru or Hf, on a native oxide, or for any precursor on a layer.", "The layer is one packing in a small periodic cell, on an ideal slab, and a missing molecule repeats in every cell. A real layer has a range of gaps, and boundaries and dirt, and can spread aside to make room. A co-reactant can also change it, as by hydrolysing a silane's remaining ligands. So these numbers don't say whether a real film grows. No barrier in a layer has been checked against a measurement.", "Forty cases on layers were searched again, from another seed and with twice the effort. In r²SCAN+rVV10, 76 bound states moved by 0.06 eV on average (5% of the binding), and three were lower by 0.2 to 0.9 eV. 126 reactions' tops moved by 0.15 eV (13% of their mean distance from the gas's level): 12 were lower by 0.2 to 1.3 eV, and 14 higher by 0.2 to 1.0. So the fastest rate at 250 °C moved over a hundredfold on 17 of 75 faces. Both searches share their potentials and their rules for sites, and can miss the same path.", "Outside the rates, energies are electronic ones, extrapolated to no smearing, with no zero-point, thermal or entropy terms and no spin–orbit coupling. They hold for this slab and coverage, and the slab's size wasn't varied for this case.", "These are calculated steps on ideal slabs, and no forecast of whether or where a film grows, even where the methods agree. A rule that we built on such steps called 22 of 50 published cases of selective deposition rightly (44%), where always saying “no selectivity” gets 25.", "The SiO₂ slab isn't in its lowest form. The values here count from the slab as it was prepared, unless they say otherwise."], "doubts": ["This is one patch of 1.5 nm² of one glass, whose sites differ from each other and from other patches'. It has strained small rings, and hollows about 5 Å deep."], "on_the_full_layer": {"the_layer_alone": {"room_above_the_roomiest_site_Å": 3.6, "gap_eV": {"r²SCAN+rVV10": 5.3, "HSE06-D3(BJ)": 6.63}, "band_edges_from_the_vacuum_eV": {"r²SCAN+rVV10": {"highest_filled": -6.75, "lowest_empty": -1.45}, "HSE06-D3(BJ)": {"highest_filled": -7.69, "lowest_empty": -1.06}}, "dipole_e_Å": -0.03}, "binding": {"value": {"quantity": "adsorption energy of the whole precursor, which is negative where it binds", "eV": {"r²SCAN+rVV10": -0.81, "HSE06-D3(BJ)": -0.8, "optB88-vdW": -0.81, "rev-vdW-DF2": -0.61, "ωB97M-V": -0.81}, "agreement": "The slab's 5 methods with dispersion agree on the sign, and span 0.20 eV, or 25% of r²SCAN+rVV10's value."}, "held_by": "bonding of its Mo to an inhibitor's O", "shortest_distances_Å": {"its Mo to an inhibitor's O": 2.25}, "height_of_its_Mo_above_the_undisturbed_layer's_highest_heavy_atom_Å": -0.2, "bader_charge_of_the_bound_molecule_e": -0.09}, "reactions": [{"sort": "exchange of its Cl with the face's O–H", "equation": "O–H* + MoO₂Cl₂ → O–MoO₂Cl* + HCl", "outcome": "DFT converged a saddle, which in the learned potential leads from the whole precursor to the products. On the way in between the inhibitors, the potential found no hump that lay above both its own top of the reaction and a level 1.1 eV under the gas.", "values": [{"quantity": "energy of the saddle, from the layer and the gas apart", "eV": {"r²SCAN+rVV10": 0.55, "HSE06-D3(BJ)": 0.68, "optB88-vdW": 0.59, "rev-vdW-DF2": 0.79, "ωB97M-V": 0.6}, "agreement": "The slab's 5 methods with dispersion agree on the sign, and span 0.24 eV, or 44% of r²SCAN+rVV10's value."}, {"quantity": "barrier, from the bound precursor to the saddle", "eV": {"r²SCAN+rVV10": 1.36, "HSE06-D3(BJ)": 1.48, "optB88-vdW": 1.4, "rev-vdW-DF2": 1.4, "ωB97M-V": 1.41}, "agreement": "The slab's 5 methods with dispersion span 0.12 eV, or 9% of r²SCAN+rVV10's value."}, {"quantity": "reaction energy with all the products on the surface, from the layer and the gas apart", "eV": {"r²SCAN+rVV10": -0.06, "HSE06-D3(BJ)": -0.02, "optB88-vdW": -0.1, "rev-vdW-DF2": 0.14, "ωB97M-V": -0.09}, "agreement": "The slab's 5 methods with dispersion disagree on the sign, and span 0.24 eV, about a value near zero."}, {"quantity": "reaction energy with its last product in the gas, from the layer and the gas apart", "eV": {"r²SCAN+rVV10": 0.34, "HSE06-D3(BJ)": 0.33, "optB88-vdW": 0.33, "rev-vdW-DF2": 0.49, "ωB97M-V": 0.26}, "agreement": "The slab's 5 methods with dispersion agree on the sign, and span 0.23 eV, or 68% of r²SCAN+rVV10's value."}], "states": [{"state": "the reaction's top", "energy_eV": 0.55, "lengths_Å": {"H91–Cl131": 1.42, "Mo127–O90": 2.12, "O90–H91": 1.41, "Mo127–Cl131": 2.78}, "height_of_its_Mo_above_the_undisturbed_layer's_highest_heavy_atom_Å": -0.5, "bonded_neighbours_Å": {"O90": "Si72 1.62, Mo127 2.12", "H91": "Cl131 1.42", "Mo127": "O129 1.68, O128 1.68, O90 2.12, O109 2.29, Cl130 2.28, Cl131 2.78", "Cl131": "H91 1.42, Mo127 2.78"}, "bader_charges_e": {"O90": -1.45, "H91": 0.48, "Mo127": 2.6, "Cl131": -0.5}, "gap_eV": {"r²SCAN+rVV10": 3.0, "HSE06-D3(BJ)": 4.29}, "dipole_e_Å": -0.52}, {"state": "the products on the surface", "energy_eV": -0.06, "lengths_Å": {"H91–Cl131": 1.3, "Mo127–O90": 1.95, "O90–H91": 4.5, "Mo127–Cl131": 4.32}, "height_of_its_Mo_above_the_undisturbed_layer's_highest_heavy_atom_Å": -1.1, "bonded_neighbours_Å": {"O90": "Si72 1.60, Mo127 1.95", "H91": "Cl131 1.30", "Mo127": "O129 1.68, O128 1.70, O90 1.95, O109 2.33, O108 2.54, Cl130 2.30", "Cl131": "H91 1.30"}, "bader_charges_e": {"O90": -1.44, "H91": 0.36, "Mo127": 2.63, "Cl131": -0.37}, "gap_eV": {"r²SCAN+rVV10": 3.18, "HSE06-D3(BJ)": 4.46}, "dipole_e_Å": -0.91}, {"state": "the surface without what leaves", "energy_eV": 0.34, "lengths_Å": {"Mo127–O90": 1.93}, "height_of_its_Mo_above_the_undisturbed_layer's_highest_heavy_atom_Å": -0.8, "bonded_neighbours_Å": {"O90": "Si72 1.61, Mo127 1.93", "Mo127": "O129 1.68, O128 1.69, O90 1.93, O109 2.36, Cl130 2.30"}, "bader_charges_e": {"O90": -1.41, "Mo127": 2.61}, "gap_eV": {"r²SCAN+rVV10": 3.42, "HSE06-D3(BJ)": 4.71}, "dipole_e_Å": -0.55}], "positions_Å": {"the reaction's top": "Si72 8.26 6.37 14.76; O90 8.17 5.19 15.88; H91 9.04 4.16 16.30; O109 6.46 3.99 17.79; Mo127 8.06 5.62 17.94; O128 9.43 6.60 17.89; O129 6.78 6.71 17.95; Cl130 8.16 4.88 20.10; Cl131 9.58 3.38 17.36"}}, {"sort": "an attack at the O that anchors the inhibitor, with a ligand going to the face's Si", "equation": "[C₂H₃O₂]* + MoO₂Cl₂ → Cl* + [C₂H₃O₂]MoO₂Cl"}], "rates": {"celsius": [250, 400, 550], "gas_pressure_Pa": 10, "log10_collisions_with_a_site_per_second": [4.2, 4.2, 4.1], "the_whole_molecule": {"vibrations": "estimated", "entropy_of_adsorption_J_per_mol_K_at_400_C_and_1_bar": -189, "desorption": {"log10_prefactor_per_second_at_400_C": 17.8, "arrhenius_activation_energy_eV_at_400_C": {"r²SCAN+rVV10": 0.79, "optB88-vdW": 0.79, "HSE06-D3(BJ)": 0.78, "ωB97M-V": 0.79}, "log10_rate_constant_per_second": {"r²SCAN+rVV10": [10.2, 11.9, 13.0], "rev-vdW-DF2": [12.1, "at once", "at once"], "optB88-vdW": [10.2, 11.9, 13.0], "HSE06-D3(BJ)": [10.3, 12.0, 13.1], "ωB97M-V": [10.2, 11.9, 13.0], "spread": [1.9, null, null]}}, "log10_share_of_sites_taken_if_it_did_not_react": {"r²SCAN+rVV10": [-6.0, -7.8, -8.9], "rev-vdW-DF2": [-7.9, -9.2, -10.1], "optB88-vdW": [-6.0, -7.8, -8.9], "HSE06-D3(BJ)": [-6.1, -7.9, -8.9], "ωB97M-V": [-6.0, -7.7, -8.9], "spread": [1.9, 1.5, 1.2]}}, "reactions": [{"equation": "O–H* + MoO₂Cl₂ → O–MoO₂Cl* + HCl", "vibrations": "calculated and estimated", "over_its_transition_state_from_the_bound_molecule": {"log10_prefactor_per_second_at_400_C": 13.2, "arrhenius_activation_energy_eV_at_400_C": {"r²SCAN+rVV10": 1.36, "rev-vdW-DF2": 1.4, "optB88-vdW": 1.41, "HSE06-D3(BJ)": 1.48, "ωB97M-V": 1.42}, "log10_rate_constant_per_second": {"r²SCAN+rVV10": [0.1, 3.0, 4.9], "rev-vdW-DF2": [-0.3, 2.7, 4.6], "optB88-vdW": [-0.3, 2.7, 4.6], "HSE06-D3(BJ)": [-1.1, 2.1, 4.1], "ωB97M-V": [-0.4, 2.6, 4.6], "spread": [1.2, 0.9, 0.8]}}, "log10_reverse_rate_constant_per_second": {"r²SCAN+rVV10": [6.9, 8.3, 9.2], "rev-vdW-DF2": [6.5, 8.0, 9.0], "optB88-vdW": [6.1, 7.6, 8.7], "HSE06-D3(BJ)": [6.1, 7.6, 8.7], "ωB97M-V": [6.1, 7.7, 8.7], "spread": [0.8, 0.7, 0.5]}, "desorption_of_its_by_product": {"log10_prefactor_per_second_at_400_C": 15.6, "arrhenius_activation_energy_eV_at_400_C": {"r²SCAN+rVV10": 0.36, "optB88-vdW": 0.4}, "log10_rate_constant_per_second": {"r²SCAN+rVV10": [12.1, 12.9, "at once"], "rev-vdW-DF2": [12.6, "at once", "at once"], "optB88-vdW": [11.7, 12.6, 13.1], "HSE06-D3(BJ)": [12.6, "at once", "at once"], "ωB97M-V": [12.5, "at once", "at once"], "spread": [0.9, null, null]}}, "log10_chance_that_a_colliding_molecule_reacts_before_it_leaves": {"r²SCAN+rVV10": [-10.1, -8.9, -8.1], "rev-vdW-DF2": [-12.4, -10.7, -9.6], "optB88-vdW": [-10.5, -9.2, -8.4], "HSE06-D3(BJ)": [-11.4, -9.9, -8.9], "ωB97M-V": [-10.6, -9.3, -8.4], "spread": [2.3, 1.8, 1.5]}, "log10_rate_per_site_per_second_if_it_were_the_only_reaction": {"r²SCAN+rVV10": [-5.9, -4.8, -4.0], "rev-vdW-DF2": [-8.2, -6.5, -5.4], "optB88-vdW": [-6.3, -5.1, -4.3], "HSE06-D3(BJ)": [-7.1, -5.7, -4.8], "ωB97M-V": [-6.4, -5.1, -4.3], "spread": [2.3, 1.7, 1.4]}}, {"equation": "[C₂H₃O₂]* + MoO₂Cl₂ → Cl* + [C₂H₃O₂]MoO₂Cl, where the inhibitor's group is in square brackets", "vibrations": "estimated", "over_its_transition_state_from_the_bound_molecule": {"log10_prefactor_per_second_at_400_C": 13.2, "log10_rate_constant_per_second": {"r²SCAN+rVV10": [-2.0, 1.4, 3.6], "rev-vdW-DF2": [-1.6, 1.7, 3.8], "optB88-vdW": [-2.1, 1.3, 3.5], "HSE06-D3(BJ)": [-2.8, 0.7, 3.0], "ωB97M-V": [-1.9, 1.5, 3.6], "spread": [1.2, 1.0, 0.8]}}, "log10_rate_per_site_per_second_if_it_were_the_only_reaction": {"r²SCAN+rVV10": [-7.9, -6.4, -5.3], "rev-vdW-DF2": [-9.5, -7.5, -6.3], "optB88-vdW": [-8.1, -6.5, -5.4], "HSE06-D3(BJ)": [-8.9, -7.1, -5.9], "ωB97M-V": [-7.9, -6.3, -5.2], "spread": [1.6, 1.2, 1.1]}}]}}, "on_the_layer_with_one_molecule_missing": {"the_layer_alone": {"room_above_the_roomiest_site_Å": 5.2, "gap_eV": {"r²SCAN+rVV10": 5.16, "HSE06-D3(BJ)": 6.57}, "band_edges_from_the_vacuum_eV": {"r²SCAN+rVV10": {"highest_filled": -7.01, "lowest_empty": -1.85}, "HSE06-D3(BJ)": {"highest_filled": -7.95, "lowest_empty": -1.38}}, "dipole_e_Å": -0.27}, "binding": {"value": {"quantity": "adsorption energy of the whole precursor, which is negative where it binds", "eV": {"r²SCAN+rVV10": -0.84, "HSE06-D3(BJ)": -0.86, "optB88-vdW": -0.84, "rev-vdW-DF2": -0.63, "ωB97M-V": -0.86}, "agreement": "The slab's 5 methods with dispersion agree on the sign, and span 0.23 eV, or 27% of r²SCAN+rVV10's value."}, "held_by": "bonding of its Mo to the face's O", "shortest_distances_Å": {"its Mo to the face's O": 2.43}, "height_of_its_Mo_above_the_undisturbed_layer's_highest_heavy_atom_Å": -1.4, "bader_charge_of_the_bound_molecule_e": -0.03}, "reactions": [{"sort": "exchange of its Cl with the face's O–H", "equation": "O–H* + MoO₂Cl₂ → O–MoO₂Cl* + HCl"}, {"sort": "an attack at the O that anchors the inhibitor, with a ligand going to the face's Si", "equation": "[C₂H₃O₂]* + MoO₂Cl₂ → Cl* + [C₂H₃O₂]MoO₂Cl", "outcome": "DFT converged a saddle, which in the learned potential leads from the whole precursor to the products. On the way in between the inhibitors, the potential found no hump that lay above both its own top of the reaction and a level 1.1 eV under the gas.", "values": [{"quantity": "energy of the saddle, from the layer and the gas apart", "eV": {"r²SCAN+rVV10": 0.69, "HSE06-D3(BJ)": 0.66, "optB88-vdW": 0.59, "rev-vdW-DF2": 0.81, "ωB97M-V": 0.69}, "agreement": "The slab's 5 methods with dispersion agree on the sign, and span 0.22 eV, or 32% of r²SCAN+rVV10's value."}, {"quantity": "barrier, from the bound precursor to the saddle", "eV": {"r²SCAN+rVV10": 1.52, "HSE06-D3(BJ)": 1.52, "optB88-vdW": 1.43, "rev-vdW-DF2": 1.44, "ωB97M-V": 1.55}, "agreement": "The slab's 5 methods with dispersion span 0.12 eV, or 8% of r²SCAN+rVV10's value."}, {"quantity": "reaction energy with all the products on the surface, from the layer and the gas apart", "eV": {"r²SCAN+rVV10": -0.74, "HSE06-D3(BJ)": -0.74, "optB88-vdW": -0.75, "rev-vdW-DF2": -0.56, "ωB97M-V": -0.74}, "agreement": "The slab's 5 methods with dispersion agree on the sign, and span 0.19 eV, or 26% of r²SCAN+rVV10's value."}, {"quantity": "reaction energy with its last product in the gas, from the layer and the gas apart", "eV": {"r²SCAN+rVV10": 0.26, "HSE06-D3(BJ)": 0.32, "optB88-vdW": 0.38, "rev-vdW-DF2": 0.28, "ωB97M-V": 0.3}, "agreement": "The slab's 5 methods with dispersion agree on the sign, and span 0.12 eV, or 46% of r²SCAN+rVV10's value."}], "states": [{"state": "the reaction's top", "energy_eV": 0.69, "lengths_Å": {"Mo122–O96": 3.48, "Cl125–Si72": 2.19, "Mo122–Cl125": 2.8, "O96–Si72": 2.03}, "height_of_its_Mo_above_the_undisturbed_layer's_highest_heavy_atom_Å": -1.3, "bonded_neighbours_Å": {"Si72": "O60 1.62, O92 1.62, O70 1.68, O96 2.03, Cl125 2.19", "O96": "C95 1.23, Si72 2.03", "Mo122": "O123 1.68, O124 1.68, O97 1.95, Cl126 2.26, Cl125 2.80", "Cl125": "Si72 2.19, Mo122 2.80"}, "bader_charges_e": {"Si72": 3.28, "O96": -1.31, "Mo122": 2.56, "Cl125": -0.72}, "gap_eV": {"r²SCAN+rVV10": 2.55, "HSE06-D3(BJ)": 3.77}, "dipole_e_Å": -0.16}, {"state": "the products on the surface", "energy_eV": -0.74, "lengths_Å": {"Mo122–O96": 2.1, "Cl125–Si72": 2.02, "Mo122–Cl125": 3.72, "O96–Si72": 4.95}, "height_of_its_Mo_above_the_undisturbed_layer's_highest_heavy_atom_Å": -1.2, "bonded_neighbours_Å": {"Si72": "O60 1.61, O92 1.61, O70 1.64, Cl125 2.02", "O96": "C95 1.29, Mo122 2.10", "Mo122": "O123 1.68, O124 1.68, O96 2.10, O97 2.27, O111 2.37, Cl126 2.30, C95 2.56", "Cl125": "Si72 2.02"}, "bader_charges_e": {"Si72": 3.28, "O96": -1.17, "Mo122": 2.62, "Cl125": -0.77}, "gap_eV": {"r²SCAN+rVV10": 3.67, "HSE06-D3(BJ)": 4.97}, "dipole_e_Å": -0.5}, {"state": "the surface without what leaves", "energy_eV": 0.26, "lengths_Å": {"Cl125–Si72": 2.04}, "bonded_neighbours_Å": {"Si72": "O60 1.61, O92 1.61, O70 1.63, Cl125 2.04", "Cl125": "Si72 2.04"}, "bader_charges_e": {"Si72": 3.28, "Cl125": -0.79}, "gap_eV": {"r²SCAN+rVV10": 5.15, "HSE06-D3(BJ)": 6.54}, "dipole_e_Å": 0.06}]}], "rates": {"celsius": [250, 400, 550], "gas_pressure_Pa": 10, "log10_collisions_with_a_site_per_second": [4.2, 4.2, 4.1], "the_whole_molecule": {"vibrations": "estimated", "entropy_of_adsorption_J_per_mol_K_at_400_C_and_1_bar": -185, "desorption": {"log10_prefactor_per_second_at_400_C": 17.6, "arrhenius_activation_energy_eV_at_400_C": {"r²SCAN+rVV10": 0.83, "rev-vdW-DF2": 0.63, "optB88-vdW": 0.83, "HSE06-D3(BJ)": 0.86, "ωB97M-V": 0.86}, "log10_rate_constant_per_second": {"r²SCAN+rVV10": [9.6, 11.4, 12.5], "rev-vdW-DF2": [11.6, 12.9, "at once"], "optB88-vdW": [9.6, 11.4, 12.5], "HSE06-D3(BJ)": [9.3, 11.2, 12.3], "ωB97M-V": [9.3, 11.2, 12.3], "spread": [2.3, 1.7, null]}}, "log10_share_of_sites_taken_if_it_did_not_react": {"r²SCAN+rVV10": [-5.4, -7.2, -8.4], "rev-vdW-DF2": [-7.3, -8.8, -9.7], "optB88-vdW": [-5.4, -7.2, -8.4], "HSE06-D3(BJ)": [-5.1, -7.0, -8.2], "ωB97M-V": [-5.1, -7.0, -8.2], "spread": [2.2, 1.8, 1.5]}}, "reactions": [{"equation": "O–H* + MoO₂Cl₂ → O–MoO₂Cl* + HCl"}, {"equation": "[C₂H₃O₂]* + MoO₂Cl₂ → Cl* + [C₂H₃O₂]MoO₂Cl, where the inhibitor's group is in square brackets", "vibrations": "estimated", "over_its_transition_state_from_the_bound_molecule": {"log10_prefactor_per_second_at_400_C": 13.2, "log10_rate_constant_per_second": {"r²SCAN+rVV10": [-2.0, 1.4, 3.6], "rev-vdW-DF2": [-1.1, 2.0, 4.1], "optB88-vdW": [-1.1, 2.1, 4.1], "HSE06-D3(BJ)": [-2.0, 1.4, 3.6], "ωB97M-V": [-2.3, 1.2, 3.4], "spread": [1.2, 0.9, 0.7]}}, "log10_rate_per_site_per_second_if_it_were_the_only_reaction": {"r²SCAN+rVV10": [-7.3, -5.8, -4.8], "rev-vdW-DF2": [-8.5, -6.7, -5.6], "optB88-vdW": [-6.5, -5.1, -4.3], "HSE06-D3(BJ)": [-7.1, -5.6, -4.7], "ωB97M-V": [-7.4, -5.9, -4.9], "spread": [2.0, 1.6, 1.3]}}]}}, "run_times": ["annealing of the layer with the learned potential PET-MAD and D3(BJ), 2 runs (121 to 126 atoms): 353 to 488 s each on 16 vCPUs (AMD EPYC).", "search for the precursor's poses on the layer with the learned potential PET-MAD and D3(BJ), 2 runs (126 to 131 atoms): 879 to 910 s each on 16 vCPUs (AMD EPYC).", "search for the precursor's reaction in the layer with the learned potential PET-MAD and D3(BJ), 4 runs (126 to 131 atoms): 2,116 to 2,883 s each on 16 vCPUs (AMD EPYC, Intel Xeon).", "r²SCAN+rVV10 relaxation of a molecule in the DFT code, with the learned potential PET-MAD choosing the steps, 5 runs (2 to 11 atoms): 15 to 88 s each on 8 vCPUs (AMD EPYC).", "r²SCAN+rVV10 single point of a molecule in the DFT code, with a search for lower electronic states, 5 runs (2 to 11 atoms): 16 to 85 s each on 8 vCPUs (AMD EPYC, Intel Xeon).", "r²SCAN+rVV10 relaxation, with the learned potential PET-MAD choosing the steps, 22 runs (115 to 131 atoms): 30 to 136 s each on 16 vCPUs (AMD EPYC, Intel Xeon).", "anneals by molecular dynamics, and relaxations with a learned potential, and not DFT, 6 runs (126 to 131 atoms): 33 to 193 s each on one shared H100.", "r²SCAN+rVV10 single point, with a search for lower electronic states, 16 runs (115 to 131 atoms): 51 to 150 s each on 16 vCPUs (AMD EPYC).", "r²SCAN+rVV10 search for a saddle in the DFT code, with the learned potential PET-MAD choosing the steps, 5 runs (126 to 131 atoms): 67 to 143 s each on 16 vCPUs (AMD EPYC).", "search for a free molecule's chelates with the learned potential PET-MAD and D3(BJ), 2 runs (11 atoms): 46 to 76 s each on 8 vCPUs (AMD EPYC).", "rev-vdW-DF2 single point, with a search for lower electronic states, 2 runs (121 to 126 atoms): 42 to 52 s each on 16 vCPUs (AMD EPYC).", "optB88-vdW single point, with a search for lower electronic states, 2 runs (121 to 126 atoms): 52 to 54 s each on 16 vCPUs (AMD EPYC).", "HSE06-D3(BJ) single point, with a search for lower electronic states (126 atoms): 15 s on one H100.", "ωB97M-V single point, with a search for lower electronic states, 2 runs (121 to 126 atoms): 26 to 27 s each on one H100.", "rev-vdW-DF2 single point of a molecule in the DFT code, with a search for lower electronic states, 4 runs (2 to 11 atoms): 15 to 52 s each on 8 vCPUs (AMD EPYC).", "optB88-vdW single point of a molecule in the DFT code, with a search for lower electronic states, 4 runs (2 to 11 atoms): 11 to 51 s each on 8 vCPUs (AMD EPYC).", "HSE06-D3(BJ) single point of a molecule in the DFT code, with a search for lower electronic states, 2 runs (2 to 5 atoms): 14 to 23 s each on 8 vCPUs (AMD EPYC).", "ωB97M-V single point of a molecule in the DFT code, with a search for lower electronic states, 2 runs (2 to 5 atoms): 35 to 38 s each on 8 vCPUs (AMD EPYC).", "HSE06-D3(BJ) single point of a molecule in the DFT code, with a search for lower electronic states, 2 runs (11 atoms): 10 to 13 s each on one H200.", "ωB97M-V single point of a molecule in the DFT code, with a search for lower electronic states (11 atoms): 18 s on one H200.", "rev-vdW-DF2 single points on 7 structures in the DFT code, with a search for lower electronic states, 2 runs (126 to 131 atoms): 292 to 313 s each on 16 vCPUs (AMD EPYC).", "optB88-vdW single points on 7 structures in the DFT code, with a search for lower electronic states, 2 runs (126 to 131 atoms): 312 to 456 s each on 16 vCPUs (AMD EPYC).", "HSE06-D3(BJ) single points on 7 structures in the DFT code, with a search for lower electronic states (131 atoms): 93 s on one H100.", "ωB97M-V single points on 7 structures in the DFT code, with a search for lower electronic states (131 atoms): 230 s on one H100.", "r²SCAN+rVV10 force constants by finite differences in the DFT code, 6 runs (121 to 131 atoms): 207 to 844 s each on 16 vCPUs (AMD EPYC).", "r²SCAN+rVV10 force constants by finite differences in the DFT code (5 atoms): 143 s on 8 vCPUs (AMD EPYC).", "HSE06-D3(BJ) single point, with a search for lower electronic states (121 atoms): 13 s on one H200.", "ωB97M-V single point of a molecule in the DFT code, with a search for lower electronic states (11 atoms): 29 s on one H100.", "HSE06-D3(BJ) single points on 7 structures in the DFT code, with a search for lower electronic states (126 atoms): 107 s on one H200.", "ωB97M-V single points on 7 structures in the DFT code, with a search for lower electronic states (126 atoms): 194 s on one H200."]}